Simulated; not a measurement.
{"formula": "GeSi3", "space_group": "P-4m2", "property": "Seebeck coefficient against doping and temperature", "of": {"carriers": "holes"}, "method": {"name": "Boltzmann equation at a constant relaxation time, on HSE06's bands with spin–orbit coupling, as our own script fitted them to its levels and r²SCAN's", "program": "The DFT code and BoltzTraP2 26.3.1", "known_error": "In our tests on 16 doped crystals with gaps under 1 eV in r²SCAN, it missed 66 measured coefficients by 20 μV/K in the median, and nine in ten by under 70."}, "notes": ["BoltzTraP2 interpolated the bands from 396 k-points that symmetry leaves distinct, and misses further points near the edges by about 1 meV.", "Each mass is that of one parabolic band with as many holes and the same conductivity or Seebeck coefficient. Those are of the holes alone, and count the undoped crystal's own among them.", "The values without an axis are for grains of all orientations side by side.", "While one sign of carrier conducts, the coefficient depends on how the relaxation time changes with energy, and not on its length. The second set of values has scattering in proportion to the density of states, which in doped crystals missed measurements by more, nearly always falling short, and sometimes had the wrong sign.", "Doping only moves the Fermi level in the static crystal's bands, which is crude at 10²¹ per cm³. Phonon drag and polarons are left out, and whether the crystal can be so doped or so heated isn't calculated."], "caution": "Some of these results are doubtful; see the notes after them.", "values": {"net_doping_per_cm3": [1e+18, 1e+19, 1e+20, 1e+21], "seebeck_coefficient_microvolt_per_K": {"300 K": [454, 266, 120, 32], "600 K": [576, 380, 200, 64], "900 K": [581, 441, 251, 93]}, "seebeck_coefficient_with_scattering_by_density_of_states_microvolt_per_K": {"300 K": [344, 171, 67, 18], "600 K": [481, 290, 134, 37], "900 K": [470, 361, 185, 56]}, "seebeck_coefficient_by_axis_microvolt_per_K": {"a": {"300 K": [453, 265, 119, 32], "600 K": [575, 379, 198, 64], "900 K": [589, 440, 250, 92]}, "c": {"300 K": [456, 269, 123, 33], "600 K": [580, 384, 202, 64], "900 K": [565, 444, 254, 93]}}, "conductivity_over_relaxation_time_1e18_per_ohm_m_s": {"300 K": [0.082, 0.81, 7.9, 77], "600 K": [0.08, 0.8, 7.9, 76], "900 K": [0.085, 0.79, 7.8, 75]}, "conductivity_over_relaxation_time_by_axis_1e18_per_ohm_m_s": {"a": {"300 K": [0.084, 0.84, 8.0, 77], "600 K": [0.081, 0.81, 8.0, 76], "900 K": [0.085, 0.79, 7.9, 74]}, "c": {"300 K": [0.078, 0.77, 7.7, 78], "600 K": [0.077, 0.77, 7.7, 76], "900 K": [0.085, 0.77, 7.7, 75]}}, "undoped_seebeck_coefficient_microvolt_per_K": {"600 K": 100, "900 K": 78}, "undoped_seebeck_coefficient_with_scattering_by_density_of_states_microvolt_per_K": {"600 K": -218, "900 K": -102}, "undoped_seebeck_coefficient_by_axis_microvolt_per_K": {"a": {"600 K": 246, "900 K": 144}, "c": {"600 K": -111, "900 K": -27}}, "undoped_conductivity_over_relaxation_time_1e18_per_ohm_m_s": {"600 K": 0.00081, "900 K": 0.032}, "undoped_conductivity_over_relaxation_time_by_axis_1e18_per_ohm_m_s": {"a": {"600 K": 0.00072, "900 K": 0.03}, "c": {"600 K": 0.00099, "900 K": 0.037}}, "undoped_carriers_of_each_sign_per_cm3": {"600 K": 5400000000000000.0, "900 K": 2.2e+17}, "fermi_level_below_the_valence_band_top_eV": {"300 K": [-0.06, 0.01, 0.11, 0.37], "600 K": [-0.19, -0.07, 0.08, 0.37], "900 K": [-0.34, -0.17, 0.03, 0.35]}, "conductivity_mass_in_electron_masses": {"300 K": [0.34, 0.35, 0.36, 0.37], "600 K": [0.35, 0.35, 0.36, 0.37], "900 K": [0.36, 0.36, 0.36, 0.38]}, "seebeck_mass_in_electron_masses": {"300 K": [0.73, 0.78, 0.97, 1.1], "600 K": [0.95, 0.96, 1.0, 1.1], "900 K": [1.0, 1.0, 1.1, 1.1]}, "highest_power_factor_over_relaxation_time_1e10_W_per_m_K2_s": {"300 K": 12, "600 K": 38, "900 K": 69}, "doping_at_that_power_factor_per_cm3": {"300 K": 2e+20, "600 K": 3e+20, "900 K": 5e+20}, "seebeck_coefficient_at_that_power_factor_microvolt_per_K": {"300 K": 81, "600 K": 120, "900 K": 134}, "with_a_coefficient_of_at_least_100_microvolt_per_K": {"highest_power_factor_over_relaxation_time_1e10_W_per_m_K2_s": {"300 K": 12}, "doping_at_that_power_factor_per_cm3": {"300 K": 2e+20}, "seebeck_coefficient_at_that_power_factor_microvolt_per_K": {"300 K": 100}}, "gap_of_these_bands_eV": 0.89}, "structure": {"cell": {"a": 3.885, "c": 5.493}, "sites": [["Ge", "1a", 0, 0, 0], ["Si", "1c", 0.5, 0.5, 0.5], ["Si", "2g", 0, 0.5, 0.2549]], "relaxed_in": "r²SCAN", "starting_structure": "an ordered model of a disordered alloy, made by putting other elements into a structure from the Materials Project or the Crystallography Open Database and relaxing it with the learned potential PET-OMat"}, "ground_state": {"method": "r²SCAN", "program": "dft", "energy_above_hull_meV_per_atom": 8, "magnetic_order": "none"}, "notes_on_the_results": {"notes": ["The bands are r²SCAN's, corrected by a fit to HSE06's own levels at 68 k-points. Near the edges the fit misses a point that is left out of it by about 4 meV, on average.", "The bands have a gap of 0.89 eV, against a gap of 0.52 eV in r²SCAN with spin–orbit coupling.", "Within 0.3 eV of their top, the valence bands have maxima at Γ (one valley), at Γ (one valley, 0.02 eV lower) and at Γ (one valley, 0.14 eV lower).", "The undoped crystal's own electrons and holes change the coefficient by 10 μV/K or more up to 10¹⁸ per cm³ at 900 K, and the second set's often at heavier doping and lower temperature too. Those values hang on the gap, and on giving electrons and holes the same relaxation time.", "The undoped values hang on the gap, and the coefficient above all on the assumption that electrons and holes have the same relaxation time. At 600 and 900 K the two sets disagree even in its sign, so the bands alone don't settle it. At 600 K they hold only for a perfect crystal, since a real one's defects can outnumber so few carriers. At 300 K the gap is too wide for the sums to give them.", "The highest power factor is sought among the dopings of 10¹⁷ to 10²¹ per cm³ that give the coefficient the carriers' own sign, and leave the Fermi level within 0.5 eV of the gap. At 300 K its coefficient is under 100 μV/K in size, so the carriers' own conduction of heat would leave a poor thermoelectric.", "The remaining notes are on the crystal's structure and ground state.", "At its size, the gap in r²SCAN is typically 20 to 40% too narrow, by our tests, and can be under half the real one."]}, "run_times": {"this_property": ["r²SCAN+SOC single point with band energies, 6 runs (4 atoms, 216 k-points): from 5 s (bands at 20 k-points) to 16 s (bands at 76 k-points) on 4 vCPUs (AMD EPYC), summing to 53 s.", "r²SCAN+SOC single point with band energies, 2 runs (4 atoms, 216 k-points): 9 s (bands at 143 k-points) and 9 s (bands at 164 k-points) on 16 vCPUs (AMD EPYC).", "Gaussian-process model of a hybrid's correction to the bands, 3 runs: 1 to 2 s each on 4 vCPUs (AMD EPYC), summing to 5 s.", "HSE06+SOC single point with band energies, 2 runs (4 atoms, 108 k-points, light settings): 41 s (bands at 28 k-points) and 41 s (bands at 20 k-points) on 16 vCPUs (AMD EPYC).", "BoltzTraP2, band interpolation and Boltzmann transport (4 atoms, 14 bands, 396 irreducible k-points): 31 s on 4 vCPUs (AMD EPYC).", "BoltzTraP2, band interpolation and search for valleys (4 atoms, 14 bands, 396 irreducible k-points): 26 s on 4 vCPUs (AMD EPYC).", "Together these used 34 vCPU-minutes."]}}